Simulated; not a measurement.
{"formula": "K2ZnP2O7", "space_group": "P4_2/mnm", "property": "spin–orbit splittings at the band edges", "method": {"name": "r²SCAN with spin–orbit coupling", "program": "dft", "known_error": "In our tests on 11 semiconductors with no atom heavier than tellurium, r²SCAN's split-off energies were typically 5% under the measured ones (in Carrier and Wei, arXiv:cond-mat/0403409), while its gaps are usually too narrow, and its spin splittings have had only one test against measurement (Sakano et al., arXiv:1205.3005)."}, "notes": ["The bands, and so the gap, were made self-consistent with spin–orbit coupling, with no atom moved.", "The crystal has an inversion, which with time reversal keeps every level twofold, so no band's spins are split.", "The remaining notes are on the crystal's structure and ground state.", "The gap in r²SCAN is typically 20 to 30% too narrow, by our tests."], "values": {"r²SCAN_gap_without_the_coupling_eV": 4.99, "r²SCAN_gap_with_the_coupling_eV": 4.99, "valence_top_at": "Γ", "conduction_bottom_at": "Γ", "valence_spin_splitting_meV": 0, "valence_spin_splitting_coefficient_α_eV_Å": 0, "conduction_spin_splitting_meV": 0, "conduction_spin_splitting_coefficient_α_eV_Å": 0}, "structure": {"cell": {"a": 7.861, "c": 11.32}, "sites": [["K", "4f", 0.1493, 0.1493, 0], ["K", "4g", 0.3154, 0.6846, 0], ["Zn", "4d", 0, 0.5, 0.25], ["P", "8j", 0.3629, 0.3629, 0.217], ["O", "4e", 0, 0, 0.3337], ["O", "8j", 0.3638, 0.3638, 0.349], ["O", "16k", 0.0789, 0.6963, 0.3413]], "relaxed_in": "r²SCAN", "starting_structure": "a measured one from the Crystallography Open Database"}, "ground_state": {"method": "r²SCAN", "program": "dft", "energy_above_hull_meV_per_atom": 0, "magnetic_order": "none"}, "notes_on_the_results": {"notes": ["Without the coupling, neither edge is a threefold level that lies clear of the other bands, so no split-off energy is given."]}, "run_times": {"this_property": ["r²SCAN+SOC single point with band energies (48 atoms, 18 k-points, with a search for the band edges over many further k-points): 46 s on 16 vCPUs (AMD EPYC)."]}}